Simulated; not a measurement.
{"material": "amorphous GeO₂", "defect": "interstitial Na", "method": "These results are calculated by density functional theory, in the hybrid HSE06 unless a key names another functional. The film is modelled by 6 periodic cells, with no surface, which were chosen from 11 for a low energy and a wide gap. First the learned potential PET-MAD-S 1.6 quenched them from the melt at about 60 K/ps, with springs to keep hot anions from pairing. r²SCAN then aged each by keeping whichever of over 100 local disturbances lowered it, and r²SCAN+rVV10 relaxed it to zero stress. Plain r²SCAN then relaxed its atoms once more. Each site is a random hollow of a cell. The film only relaxes about the defect, and isn't melted or annealed with it, so an impurity that was there during growth may be bonded otherwise. The search can move the defect by a bond or more, and to another place at each charge. Our plane-wave PAW DFT code relaxed each charge at fixed volume and spin, first in r²SCAN (500 eV) from distorted starts and from the neighbouring charges' structures, and then in HSE06 (450 eV) from the best of those, at the k-point (¼, ¼, ¼), with Γ too for the band edges. Spin–orbit coupling and zero-point motion are left out. Charged cells have Kumagai and Oba's correction, and vertical levels that of Gake et al., both in our own code, with the film's dielectric constants from perturbation theory in r²SCAN, at Γ in one to three of its cells.", "known_error": "In our tests, mostly on vacancies, H and main-group guests in oxides and nitrides, a site's thermodynamic level in HSE06 moved by 0.05 eV in VASP at the same structures (root mean square), by 0.2 in a cell four times as large, and by 0.2 with 60% more starts, which moved a mean of six sites by 0.1. Most hardly moved, and a few by 1 eV or more. Those starts moved HSE06's vertical levels by 0.4 eV, and formation energies in both HSE06 and r²SCAN by 0.2, apart from two sites in Si₃N₄. Where we compared them, HSE06's gaps of such cells lay from about 1.5 eV under measured ones (SiO₂ and AlN) to about 1 over (Nb₂O₅), so whether a level near an edge is in a real film's gap isn't settled.", "check_against_measurements": "In HSE06, eleven vertical levels in amorphous oxides were 0.9 eV from measured absorption, photoemission and detrapping energies (root mean square), which misses our bar of 0.6, though an absorption also has the attraction that these leave out. The error in a change was 1.2 eV, against 2.1 for predicting none. HSE06's thermodynamic levels in two silicate glasses failed against redox potentials in melts: under 80% of pairs were in order, and changes were worse than predicting none. A melt compensates each charge and these cells don't, and the errors follow the defect's charge, by about 1 eV for each unit.", "definitions": "A level is the Fermi level at which two relaxed charges are equal in energy, whatever barrier lies between them. A vertical level keeps the atoms of its first charge, and has no attraction between electron and hole. Each method's edges are its own highest filled and lowest empty levels of the same cell with nothing added. They can be tail states, and they and the film's own traps can lie on the miscoordinated atoms that a fast quench leaves. U is the level at which a charge gains an electron less that at which it loses one. It is given only at sites where every carrier is on or beside the defect, and the spin on the Na changes in both steps with no bond between anions made or broken, so its mean needn't be the difference of the mean levels. A carrier counts as spread if under about half of it lies in a sphere of 15 atoms' volume. So small a cell can't hold a shallow, hydrogen-like state. A state with no unpaired electron is spin-restricted. Each method has its own state of each charge, which is the lowest that it found, except that one with a spread carrier has to be 0.7 eV lower to count, and one with a carrier trapped elsewhere 0.5 eV. Charges that weren't tried can be lower, as the film itself can trap further carriers. A bond is any contact within 0.45 Å of the covalent radii's sum that no third atom bridges at over 80°. Formation energies have the Fermi level at the method's own valence edge, and exchange atoms with bcc Na. They leave out what the glass itself gained, where undoing the defect shows a gain. If the Na held all the change, its formal valence would be the charge. An atom's spin or share is that in its Voronoi cell.", "charges_tried": ["+1", "0"], "site": "1 of 6", "place_angstrom": [2.44, 4.62, 3.36], "the_host_cells_atoms_by_number_of_bonds_in_r2scan": {"Ge": {"4": 36}, "O": {"2": 72}}, "structure_before_relaxing_made_from_the_r2scan_host": {"lattice_angstrom": [[11.444, -0.068, -0.373], [-0.068, 12.42, 0.459], [-0.373, 0.459, 12.699]], "positions_angstrom": {"Ge1": [3.76, 1.46, 8.54], "Ge2": [0.64, 10.19, 10.14], "Ge3": [9.76, 11.11, 5.65], "Ge4": [7.08, 12.01, 9.67], "Ge5": [5.91, 4.74, 8.58], "Ge6": [6.96, 0.12, 1.42], "Ge7": [3.32, 8.8, 7.38], "Ge8": [0.88, 7.41, 3.14], "Ge9": [10.49, 8.45, 7.55], "Ge10": [5.76, 1.45, 11.22], "Ge11": [6.03, 5.96, 5.7], "Ge12": [4.54, 4.21, 11.34], "Ge13": [0.27, 11.69, 3.42], "Ge14": [8.16, 3.76, 5.12], "Ge15": [1.44, 3.83, 12.11], "Ge16": [4.86, 7.42, 12.42], "Ge17": [2.68, 9.98, 2.54], "Ge18": [5.54, 9.24, 9.69], "Ge19": [11.09, 4.19, 6.23], "Ge20": [-0.17, 1.21, 6.78], "Ge21": [9.24, 10.26, 10.93], "Ge22": [9.39, 7.96, 2.38], "Ge23": [6.57, 2.08, 7.36], "Ge24": [7.41, 10.18, 3.67], "Ge25": [11.04, 1.77, 0.88], "Ge26": [1.26, 6.89, 6.11], "Ge27": [7.54, 7.35, 8.1], "Ge28": [8.21, 2.91, 2.11], "Ge29": [0.89, 6.27, 0.23], "Ge30": [9.81, 11.58, 0.73], "Ge31": [2.2, 9.34, 12.5], "Ge32": [4.9, 8.51, 4.62], "Ge33": [7.41, 5.89, 1.35], "Ge34": [0.74, 2.91, 9.08], "Ge35": [9.13, 7.42, 12.09], "Ge36": [1.94, 11.64, 7.79], "O37": [2.0, 11.35, 3.38], "O38": [0.73, 11.54, 9.04], "O39": [10.75, 7.72, 3.42], "O40": [8.85, 8.56, 10.79], "O41": [8.56, 11.0, 12.35], "O42": [9.99, 7.98, 0.74], "O43": [-0.13, 2.69, 5.87], "O44": [2.2, 10.05, 10.9], "O45": [10.34, 1.03, 12.32], "O46": [4.0, 8.82, 8.98], "O47": [7.2, 0.84, 10.44], "O48": [-0.19, 7.68, 6.62], "O49": [9.27, 7.39, 8.2], "O50": [3.12, 3.36, 11.92], "O51": [4.82, 2.18, 7.36], "O52": [8.93, 3.19, 3.67], "O53": [0.53, 3.16, 10.78], "O54": [8.59, 9.48, 2.59], "O55": [8.43, 6.52, 2.62], "O56": [9.79, 12.65, 6.44], "O57": [5.65, 8.4, 11.22], "O58": [6.99, 0.42, 7.7], "O59": [0.75, 5.27, 5.72], "O60": [0.22, 4.37, 8.26], "O61": [11.0, 10.74, 1.7], "O62": [6.97, 1.68, 2.2], "O63": [11.59, 8.7, 8.89], "O64": [5.23, 5.09, 7.0], "O65": [6.9, 4.88, 4.66], "O66": [10.4, 6.26, 11.86], "O67": [4.81, 5.71, 12.12], "O68": [1.22, 12.79, 6.71], "O69": [9.61, 2.77, 1.06], "O70": [6.83, 8.86, 8.59], "O71": [6.88, 6.09, 9.13], "O72": [2.57, 7.23, 7.22], "O73": [4.83, 6.77, 4.71], "O74": [4.55, 9.16, 6.2], "O75": [8.69, -0.15, 1.33], "O76": [0.0, 0.98, 2.76], "O77": [1.9, 7.39, 4.55], "O78": [6.58, 8.83, 4.34], "O79": [4.05, 9.3, 3.34], "O80": [2.1, 10.03, 7.13], "O81": [0.99, 2.8, 0.84], "O82": [7.37, 2.39, 5.86], "O83": [7.71, 6.5, 12.42], "O84": [2.35, 2.47, 8.58], "O85": [0.73, 8.37, 12.38], "O86": [6.99, 3.35, 8.51], "O87": [9.37, 4.56, 6.12], "O88": [4.39, 1.25, 10.16], "O89": [9.79, 9.9, 6.9], "O90": [6.29, 11.24, 2.87], "O91": [8.56, 11.1, 9.56], "O92": [7.15, 7.08, 6.42], "O93": [11.1, 10.93, 4.53], "O94": [5.89, 3.14, 11.66], "O95": [1.48, 8.75, 2.23], "O96": [4.52, 4.48, 9.6], "O97": [3.01, 10.24, 0.84], "O98": [10.94, 10.61, 10.99], "O99": [3.29, 8.02, 12.79], "O100": [8.21, 11.12, 4.89], "O101": [0.92, 6.08, 1.99], "O102": [5.96, 0.07, 0.0], "O103": [3.44, 12.25, 8.41], "O104": [5.73, 10.94, 10.03], "O105": [7.15, 4.21, 1.62], "O106": [1.58, 5.57, 12.19], "O107": [-0.32, 1.65, 8.48], "O108": [6.05, 6.98, 1.27], "Na109": [2.44, 4.62, 3.36]}}, "gap_in_hse06_ev": 5.41, "gap_in_r2scan_ev": 4.13, "levels": [{"charges": "+1/0", "above_valence_edge_in_hse06_ev": 5.37, "below_conduction_edge_in_hse06_ev": 0.03, "notes_on_hse06": ["Here a carrier lies mainly on the film's atoms beyond the defect's first neighbours at charge 0, in a trap that the film has anyway or that the defect made."]}], "states_in_hse06": [{"charge": "+1", "unpaired_electrons": 0, "lowest_of_the_charges_tried_at_fermi_levels": "below 5.37 eV", "formation_energy_in_r2scan_ev": -5.21, "correction_included_in_hse06_ev": 0.44, "bonds_of_the_added_Na": "O at 2.29, O at 2.43 Å", "unpaired_electrons_tried_in_either_method": [0], "starts": {"HSE06": 2, "r²SCAN": 8}, "largest_force_ev_per_angstrom": 0.025, "relaxed_positions_of_atoms_that_moved_over_0.15_angstrom": {"Ge20": [-0.15, 1.13, 6.9], "O48": [-0.21, 7.34, 6.75], "O56": [9.85, 12.54, 6.58], "O59": [0.83, 5.09, 5.75], "O76": [0.1, 1.1, 2.73], "O89": [9.88, 9.72, 6.71], "O95": [1.36, 8.88, 2.42], "Na109": [1.07, 2.9, 4.03]}}, {"charge": "0", "unpaired_electrons": 1, "carriers": "some trapped elsewhere in the film", "lowest_of_the_charges_tried_at_fermi_levels": "above 5.37 eV", "bonds_of_the_added_Na": "O at 2.27, O at 2.33 Å", "atoms_with_most_spin": [{"atom": "Ge13", "spin": 0.39, "from_the_added_atom_angstrom": 3.7, "bonds": "O at 1.81, O at 1.85, O at 1.88, O at 1.99 Å"}, {"atom": "O93", "spin": 0.14, "from_the_added_atom_angstrom": 4.9, "bonds": "Ge at 1.73, Ge at 1.88 Å"}, {"atom": "O76", "spin": 0.12, "from_the_added_atom_angstrom": 2.3, "bonds": "Ge at 1.75, Ge at 1.99, Na at 2.27 Å"}], "unpaired_electrons_tried_in_either_method": [1], "starts": {"HSE06": 4, "r²SCAN": 22}, "largest_force_ev_per_angstrom": 0.036, "relaxed_positions_of_atoms_that_moved_over_0.15_angstrom": {"Ge3": [9.79, 10.96, 5.72], "Ge13": [0.38, 11.92, 3.7], "Ge25": [10.96, 1.98, 0.82], "Ge30": [9.92, 11.72, 0.85], "O37": [2.14, 11.42, 3.44], "O39": [10.74, 7.54, 3.46], "O41": [8.72, 11.09, 12.48], "O45": [10.3, 1.19, 12.32], "O48": [-0.23, 7.46, 6.71], "O54": [8.68, 9.53, 2.71], "O55": [8.31, 6.6, 2.67], "O61": [11.14, 11.05, 1.86], "O69": [9.48, 2.94, 0.95], "O76": [0.05, 1.38, 2.73], "O79": [3.98, 9.14, 3.24], "O81": [0.9, 3.08, 0.78], "O89": [9.77, 9.77, 7.0], "O93": [11.07, 10.7, 4.6], "O95": [1.36, 8.87, 2.32], "O100": [8.18, 11.02, 5.07], "O106": [1.58, 5.69, 12.05], "Na109": [1.04, 3.06, 3.91]}}]}